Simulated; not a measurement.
{"formula": "Ca2SiS4", "space_group": "Pnma", "property": "point defect", "of": {"defect": "S vacancy", "site": ["S", "8d", 0.167, 0.5438, 0.2688]}, "method": {"name": "r²SCAN supercell at one k-point, searched from several starting structures in PBEsol, corrected for its size, and set against HSE06's band edges", "program": "VASP 6.6.1, with our DFT code for the band edges and the permittivity, and pydefect 0.10.1 for the correction", "known_error": "Seven anion vacancies' levels were 0.6 eV from measured ones on average; formation energies were 0.5 eV off for Schottky and Frenkel pairs, nearly all in halides, and a like calculation of neutral oxygen vacancies was 0.8 eV off."}, "notes": ["The remaining notes are on the crystal's structure and ground state.", "The gap in r²SCAN is typically 20 to 30% too narrow, by our tests."], "caution": "Some of these results are doubtful; see the notes after them.", "values": {"host_band_gap_eV": 4.25, "stable_charges": [2, 1, 0], "further_charges_may_be_stable": true, "transition_levels": [{"charges": "+2/+1", "above_valence_band_eV": 1.49, "below_conduction_band_eV": 2.76}, {"charges": "+1/0", "above_valence_band_eV": 1.84, "below_conduction_band_eV": 2.42}], "formation_energy_with_fermi_level_at_valence_band_top_eV": {"+2": -1.15, "+1": 0.35, "0": 2.19}, "formation_energy_with_fermi_level_in_mid_gap_eV": 2.19, "growth_for_these_energies": {"favours_the_defect": "most", "chemical_potentials_from_elements_at_0_K_eV": {"S": -1.28}, "in_equilibrium_with": ["elemental Si", "solid CaS from the Materials Project"]}, "opposite_growth": {"chemical_potentials_from_elements_at_0_K_eV": {"S": 0.0}, "in_equilibrium_with": ["elemental S"], "adds_to_formation_energy_eV": 1.28}, "unpaired_electrons": {"+2": 0, "+1": 1, "0": 0}, "capture_of_a_carrier": {"charge_before": 1, "captures": "electron", "zero_phonon_line_eV": 2.42, "relaxation_energy_eV": 1.08, "mean_phonon_energy_meV": 36, "huang_rhys_factor": 29.7, "classical_barrier_to_nonradiative_capture_eV": 0.42, "emission_peak_if_radiative_eV": 1.34, "emission_width_at_300_K_eV": 0.6}}, "structure": {"cell": {"a": 13.585, "b": 8.19, "c": 6.218}, "sites": [["Ca", "4a", 0, 0, 0], ["Ca", "4c", 0.227, 0.25, 0.4828], ["Si", "4c", 0.4067, 0.25, 0.9055], ["S", "4c", 0.0532, 0.25, 0.7223], ["S", "4c", 0.4074, 0.25, 0.2455], ["S", "8d", 0.167, 0.5438, 0.2688]], "relaxed_in": "r²SCAN", "starting_structure": "a calculated one from the Materials Project"}, "ground_state": {"method": "r²SCAN", "program": "our DFT code", "energy_above_hull_meV_per_atom": 0, "magnetic_order": "none"}, "notes_on_the_results": {"notes": ["Charges from +2 to 0 were calculated, in a supercell of 56 atoms whose images lie 10.3 Å apart. There, at one mean-value k-point, away from Γ, VASP relaxed seven defect structures with PBEsol, and then, with r²SCAN, the best at each charge that the defect held. A relaxation stops, often at its first step in the second functional, once it is predicted to gain under 4 meV more in the first or 8 meV in the second, and that gain is counted. One that runs out of steps may have up to 50 meV left. The size correction (after Kumagai and Oba) uses a static permittivity of 7.5 to 8.0 by axis. Of three sites it is on the one that is lowest at a charge of +2, by 0.22 and 0.25 eV in PBEsol. Its other charges were started only there, and on another site its levels may differ.", "Aligned by the mean electrostatic potential, HSE06's valence-band top lies 0.44 eV below r²SCAN's, and its conduction-band bottom 0.26 eV above r²SCAN's, whose gap is 3.55 eV with the supercell's settings. Unless it is said below, a deep level stays put while those edges move, so its depth changes by that edge's shift.", "At a charge of +2, its nearest Si (at first 2.14 Å away) moves about 0.65 Å outwards. At a charge of +1, with one unpaired electron and 46% of the atoms' spin on one Si, its nearest Si (at first 2.14 Å away) moves about 0.05 Å outwards. At a charge of 0, its nearest Si (at first 2.14 Å away) moves about 0.3 Å inwards.", "At a charge of +1 the defect can capture an electron from the conduction-band bottom, which frees 2.42 eV. The atoms then move, by 3.3 amu^½ Å in mass-weighted distance, and give 1.08 eV to phonons, so the emission peaks at 1.34 eV. Of that relaxation, 0.20 eV is the correction for the cell's size, mostly for the ions' polarisation beyond it. The motion and its forces are only those within the cell. By the forces that set off that motion, the phonons' mean energy is 36 meV, and so the Huang–Rhys factor is 30. That makes the band 0.47 eV wide at half its height in the cold, and 0.60 eV at 300 K. The two states' parabolas cross 0.42 eV up, which is the classical barrier to capture without light. Any error in HSE06's gap passes into these energies. Stiff modes rule the phonons' mean energy, so the Huang–Rhys factor is a lower bound. In our tests in GaN, this method's emission peaks were 0.15 to 0.9 eV too low.", "No run was made at a negative charge, since the search stops where PBEsol shows no level of the defect's own for more electrons, so such a state isn't ruled out.", "With the Fermi level at the conduction-band bottom, Si on S's site and a distant vacancy of Si together cost 0.9 eV less, so there this vacancy may turn into such a pair.", "With the Fermi level less than 0.57 eV above the valence-band top its energy is below zero, so it would form until it had pushed the Fermi level back.", "HSE06 often makes so wide a gap too narrow, by a few tenths of an eV or, in the widest, by over 2 eV, so levels may lie further from one edge or both than is given, and one just inside the true gap may be missed. The edges' error also passes into the formation energies of charged states, and of those with a shallow or localised carrier.", "The remaining notes are on the crystal's structure and ground state.", "Learned potentials relaxed some other structures of this formula and put them higher, and DFT didn't calculate them, so one may still be lower."]}, "run_times": {"this_property": ["Our DFT code, r²SCAN single point (28 atoms, 18 k-points): 15 s on 4 vCPUs (Intel Xeon 6975P-C).", "Our DFT code, HSE06 single point with band energies (28 atoms, 8 k-points, bands at 1 k-point): 2.2 min on 16 vCPUs (AMD EPYC).", "Our DFT code, r²SCAN single point with band energies (28 atoms, 32 k-points, bands at 4 k-points): 11 s on 16 vCPUs (AMD EPYC).", "Our DFT code, r²SCAN DFPT Γ-point phonons, permittivity and Born charges with their ground state (28 atoms, 18 k-points, further k-points of its own for the field's response): 91 s on 16 vCPUs (AMD EPYC).", "pydefect, finite-size charge corrections, 9 runs: 2 to 3 s each on 4 vCPUs (AMD EPYC), summing to 23 s.", "Its runs, timed or not, include those on the perfect crystal, and any on an element, but not those behind its hull of competing phases."]}}